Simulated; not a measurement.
{"formula": "Mg2Pt3O8", "space_group": "C2/m", "property": "band gap", "method": {"name": "HSE06, without phonons or spin–orbit coupling, but for the values that name the coupling", "program": "dft", "known_error": "We have no test on such crystals, and in our tests on nine compounds of Pd, Pt or Ir without moments, none an oxide, fluoride or chloride, HSE06 missed the measured gap by 0.3 eV on average, either way."}, "notes": ["If this gap lies between the filled and the empty d levels of Pt, excitations within that shell can absorb light far below it.", "HSE06's band edges were sought on its k-mesh, at points where the ground state's bands lie at or near their edges, and where its own levels pointed to a narrower gap. So a place that symmetry doesn't fix is usually taken from those bands, and is only rough.", "The change that spin–orbit coupling makes to the gap is from HSE06 made self-consistent with it.", "Coordinates of k are in the reciprocal axes of the conventional cell."], "values": {"band_gap_eV": 3.04, "gap_type": "indirect", "valence_top_at": "zone-boundary point k = (1, 0, 0)", "conduction_bottom_at": "near k = (0.55, 0, −0.4)", "least_direct_gap_eV": 3.16, "least_direct_gap_at": "near k = (0.67, 0, −0.44)", "band_gap_with_spin_orbit_eV": 3.12, "least_direct_gap_with_spin_orbit_eV": 3.23}, "structure": {"cell": {"a": 9.634, "b": 6.03, "c": 5.297, "beta": 100.75}, "sites": [["Mg", "4i", 0.2976, 0, 0.9202], ["Pt", "2a", 0, 0, 0], ["Pt", "4h", 0, 0.2516, 0.5], ["O", "4i", 0.1046, 0, 0.3645], ["O", "4i", 0.3961, 0, 0.6274], ["O", "8j", 0.1224, 0.2276, 0.8574]], "relaxed_in": "r²SCAN", "starting_structure": "a calculated one from the Alexandria database"}, "ground_state": {"method": "r²SCAN", "program": "dft", "energy_above_hull_meV_per_atom": 35, "band_gap_eV": 1.75, "band_gap_with_spin_orbit_eV": 1.79, "magnetic_order": "none"}, "notes_on_the_results": {"notes": ["The remaining notes are on the crystal's structure and ground state.", "Another structure of this formula, one built by analogy with a form of Ca₂Pt₃O₈, in space group R-3m, lies 8 meV per atom below the crystal."]}, "run_times": {"this_property": ["HSE06 single point with band energies, 2 runs (13 atoms): 20 s (36 k-points, bands at 2 k-points) and 22 s (75 k-points, bands at 9 k-points) on 16 vCPUs (AMD EPYC).", "HSE06+SOC single point with band energies (13 atoms, 36 k-points, bands at 2 k-points): 1.9 min on 16 vCPUs (AMD EPYC).", "Together these used 41 vCPU-minutes."]}}